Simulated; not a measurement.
{"formula": "KPd2F5", "space_group": "Pnma", "property": "refractive index and optical absorption", "method": {"name": "r²SCAN by independent particles, moved to HSE06's gap, without excitons, local fields, phonons or spin–orbit coupling", "program": "dft", "known_error": "We have no test on magnets, and in our tests on 54 other crystals with direct gaps over 1.2 eV, it missed the refractive index measured below the gap by 3% on average."}, "notes": ["The onsets share the error of HSE06's gap. In our one test on a magnet of a 4d or 5d metal HSE06's gap was about 2 eV wider than the measured one, and in 44 magnetic insulators of 3d metals it missed by 0.7 eV on average.", "Coordinates of k are in the reciprocal axes of the conventional cell.", "The remaining notes are on the crystal's structure and ground state.", "r²SCAN can choose the wrong magnetic order, or give one to a crystal that really has none."], "caution": "Some of these results are doubtful; see the notes after them.", "values": {"refractive_index_at_long_wavelengths": 1.75, "electronic_permittivity": 3.06, "refractive_index_at_589_nm": 1.81, "refractive_index_at_589_nm_by_polarisation": {"along a": 1.75, "along b": 1.82, "along c": 1.87}, "birefringence_at_long_wavelengths": 0.108, "birefringence_at_589_nm": 0.127, "abbe_number": 12, "onset_of_direct_absorption_at_1_per_μm_eV": 2.83, "onset_above_band_gap_eV": 0.09, "onset_of_direct_absorption_at_10_per_μm_eV": 3.87, "direct_absorption_at_589_nm_per_μm": 0, "efficiency_of_an_ideal_solar_cell_0.5_μm_thick_by_direct_absorption_percent": 6.1}, "structure": {"cell": {"a": 6.122, "b": 7.465, "c": 10.635}, "sites": [["K", "4c", 0.0146, 0.25, 0.3684], ["Pd", "4a", 0, 0, 0], ["Pd", "4c", 0.194, 0.25, 0.7145], ["F", "4c", 0.0464, 0.25, 0.099], ["F", "8d", 0.1838, 0.0674, 0.5808], ["F", "8d", 0.2101, 0.0562, 0.8405]], "relaxed_in": "r²SCAN", "starting_structure": "a calculated one from the Materials Project"}, "ground_state": {"method": "r²SCAN", "program": "dft", "energy_above_hull_meV_per_atom": 8, "magnetic_order": "antiferromagnetic"}, "notes_on_the_results": {"notes": ["Every transition is moved up by 1.70 eV, which makes the least direct gap 2.76 eV, as in HSE06. That is also its band gap, to within 0.02 eV.", "The transition across r²SCAN's least direct gap, at the zone-boundary point k = (0, 0.5, 0.5), is forbidden or nearly so: its Kane energy 2|p|²/m is under 0.01 eV. No transition at that point up to 3.0 eV higher has a mean Kane energy of 1 eV.", "The polarisations' onsets lie close together: their spread, from where one reaches 1 per μm to where all do, is 0.03 eV.", "Up to 10 eV, the mean ε₂, smoothed by 0.1 eV, has peaks of 2.8 at 4.2 eV and 4.1 at 7.9 eV.", "Sunlight (AM1.5G) offers 3.6 mA/cm² above the band gap of 2.74 eV, of which a film 500 nm thick on a mirror, with no reflection at its front, absorbs 2.7. With only the radiative loss of a perfect absorber with that gap, a film's efficiency would be 6.1%. That is as uncertain as the absorption near the edge.", "The shift exceeds the gap that it corrects, so the strength of the absorption near the edge is uncertain. Where that absorption is strong, the index is uncertain too, even at long wavelengths. In a magnet one shift for all transitions is crude, and those within an ion's own shell, which colour many such crystals, are missing.", "The remaining notes are on the crystal's structure and ground state.", "Without a U, the gap in r²SCAN of a compound with moments on an open d shell can be several times too narrow."]}, "run_times": {"this_property": ["HSE06 single point with band energies (32 atoms, 18 k-points, bands at 6 k-points, spin-polarised): 73 s on 32 vCPUs (AMD EPYC).", "r²SCAN single point with independent-particle optics (32 atoms, 90 k-points, 301 bands, k·p interpolation between the k-points, spin-polarised): 2.5 min on 16 vCPUs (AMD EPYC).", "r²SCAN single point with independent-particle optics (32 atoms, 90 k-points, 1 k-point for the optics, 82 empty bands, spin-polarised): 95 s on 16 vCPUs (AMD EPYC).", "Together these used 1.8 vCPU-hours."]}}